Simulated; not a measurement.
{"formula": "Cs2PtC2", "space_group": "P-3m1", "property": "Seebeck coefficient against doping and temperature", "of": {"carriers": "holes"}, "method": {"name": "Boltzmann equation at a constant relaxation time, on r²SCAN's bands with spin–orbit coupling", "program": "The DFT code and BoltzTraP2 26.3.1", "known_error": "In our tests on 18 doped crystals with gaps under 1 eV in r²SCAN, it missed 76 measured coefficients by 24 μV/K in the median, and nine in ten by under 100."}, "notes": ["BoltzTraP2 interpolated the bands from 385 k-points that symmetry leaves distinct, and misses further points near the edges by about 1 meV.", "Each mass is that of one parabolic band with as many holes and the same conductivity or Seebeck coefficient. Those are of the holes alone, and count the undoped crystal's own among them.", "While one sign of carrier conducts, the coefficient depends on how the relaxation time changes with energy, and not on its length. The second set of values has scattering in proportion to the density of states, which in doped crystals missed measurements by more, nearly always falling short, and sometimes had the wrong sign.", "The highest power factor is sought among the dopings of 10¹⁷ to 10²¹ per cm³ that give the coefficient the carriers' own sign, and leave the Fermi level within 0.5 eV of the gap.", "Doping only moves the Fermi level in the static crystal's bands, which is crude at 10²¹ per cm³. Phonon drag and polarons are left out, and whether the crystal can be so doped or so heated isn't calculated.", "The remaining notes are on the crystal's structure and ground state.", "In an intermetallic compound, boride, carbide or silicide of a transition metal, the gap in r²SCAN can be too wide as well as too narrow.", "With spin–orbit coupling a gap in r²SCAN is usually too narrow, so it needn't be nearer the real one than the gap without."], "caution": "Some of these results are doubtful; see the notes after them.", "structure": {"cell": {"a": 5.69, "c": 5.216}, "sites": [["Cs", "2d", "1/3", "2/3", 0.2757], ["Pt", "1a", 0, 0, 0], ["C", "2c", 0, 0, 0.3786]], "relaxed_in": "r²SCAN", "starting_structure": "a measured one from the Crystallography Open Database"}, "values": {"net_doping_per_cm3": [1e+18, 1e+19, 1e+20, 1e+21], "seebeck_coefficient_microvolt_per_K": {"300 K": [674, 475, 276, 68], "600 K": [710, 512, 312, 102], "900 K": [489, 529, 333, 127]}, "seebeck_coefficient_with_scattering_by_density_of_states_microvolt_per_K": {"300 K": [689, 491, 298, 99], "600 K": [738, 542, 343, 129], "900 K": [67, 537, 356, 141]}, "seebeck_coefficient_by_axis_microvolt_per_K": {"a": {"300 K": [594, 395, 194, -28], "600 K": [619, 430, 229, 7], "900 K": [-574, 314, 250, 38]}, "c": {"300 K": [675, 476, 277, 68], "600 K": [711, 512, 313, 103], "900 K": [522, 530, 334, 127]}}, "conductivity_over_relaxation_time_1e18_per_ohm_m_s": {"300 K": [0.06, 0.6, 6.0, 56], "600 K": [0.057, 0.57, 5.7, 54], "900 K": [0.077, 0.54, 5.4, 51]}, "conductivity_over_relaxation_time_by_axis_1e18_per_ohm_m_s": {"a": {"300 K": [0.001, 0.01, 0.091, 0.27], "600 K": [0.00051, 0.005, 0.047, 0.2], "900 K": [0.0035, 0.0036, 0.031, 0.16]}, "c": {"300 K": [0.18, 1.8, 18, 170], "600 K": [0.17, 1.7, 17, 160], "900 K": [0.22, 1.6, 16, 150]}}, "undoped_seebeck_coefficient_microvolt_per_K": {"600 K": 5, "900 K": 21}, "undoped_seebeck_coefficient_with_scattering_by_density_of_states_microvolt_per_K": {"600 K": -677, "900 K": -367}, "undoped_seebeck_coefficient_by_axis_microvolt_per_K": {"a": {"600 K": -856, "900 K": -624}, "c": {"600 K": 117, "900 K": 87}}, "undoped_conductivity_over_relaxation_time_1e18_per_ohm_m_s": {"600 K": 0.0014, "900 K": 0.055}, "undoped_conductivity_over_relaxation_time_by_axis_1e18_per_ohm_m_s": {"a": {"600 K": 0.00024, "900 K": 0.0077}, "c": {"600 K": 0.0037, "900 K": 0.15}}, "undoped_carriers_of_each_sign_per_cm3": {"600 K": 1.1e+16, "900 K": 4.9e+17}, "fermi_level_below_the_valence_band_top_eV": {"300 K": [-0.15, -0.09, -0.02, 0.08], "600 K": [-0.33, -0.21, -0.09, 0.08], "900 K": [-0.51, -0.35, -0.16, 0.07]}, "conductivity_mass_in_electron_masses": {"300 K": [0.47, 0.47, 0.47, 0.5], "600 K": [0.5, 0.5, 0.5, 0.53], "900 K": [0.52, 0.52, 0.52, 0.55]}, "seebeck_mass_in_electron_masses": {"300 K": [4.0, 4.0, 3.9, 2.3], "600 K": [2.7, 2.7, 2.6, 1.8], "900 K": [2.1, 2.1, 2.1, 1.6]}, "highest_power_factor_over_relaxation_time_1e10_W_per_m_K2_s": {"300 K": 57, "600 K": 79, "900 K": 96}, "doping_at_that_power_factor_per_cm3": {"300 K": 3e+20, "600 K": 4e+20, "900 K": 5e+20}, "seebeck_coefficient_at_that_power_factor_microvolt_per_K": {"300 K": 182, "600 K": 186, "900 K": 187}, "gap_of_these_bands_eV": 0.98}, "ground_state": {"method": "r²SCAN", "program": "dft", "energy_above_hull_meV_per_atom": 0, "magnetic_order": "none"}, "notes_on_the_results": {"notes": ["The undoped crystal's own electrons and holes change the coefficient by 10 μV/K or more up to 10¹⁸ per cm³ at 900 K, and the second set's often at heavier doping and lower temperature too. Those values hang on the gap, and on giving electrons and holes the same relaxation time. r²SCAN usually makes a gap too narrow. HSE06 gives these bands a gap of 1.53 eV.", "The bands have a gap of 0.98 eV, against a gap of 1.36 eV without spin–orbit coupling.", "Within 0.3 eV of their top, the valence bands have maxima at L (3 valleys). Valleys with a barrier of under 15 meV between them count as one.", "The undoped values hang on the gap, and the coefficient above all on the assumption that electrons and holes have the same relaxation time. At 600 and 900 K the two sets disagree even in its sign, so the bands alone don't settle it. At 600 K they hold only for a perfect crystal, since a real one's defects can outnumber so few carriers. At 600 K the coefficient can be tens of μV/K off, since the sums count no state over 18 kT from the Fermi level. At 300 K the gap is too wide for the sums to give them.", "The values without an axis are for grains of all orientations side by side. It can conduct under 5% as well in the plane of a and b as it does at best, so the coefficient there is of little use, and a few carriers of the other sign can set it."]}, "run_times": {"this_property": ["r²SCAN+SOC single point with band energies, 3 runs (5 atoms, 80 k-points): from 4 s (bands at 42 k-points) to 14 s (bands at 120 k-points) on 16 vCPUs (AMD EPYC), summing to 30 s.", "BoltzTraP2, band interpolation and Boltzmann transport (5 atoms, 4 bands, 385 irreducible k-points): 4 s on 4 vCPUs (AMD EPYC).", "BoltzTraP2, band interpolation and search for valleys (5 atoms, 4 bands, 385 irreducible k-points): 3 s on 4 vCPUs (AMD EPYC).", "Together these used 8.5 vCPU-minutes."]}}